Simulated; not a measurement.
{"formula": "MgPo(BO3)2", "space_group": "R-3", "property": "effective masses", "method": {"name": "r²SCAN without spin–orbit coupling or phonons, as the bare bands' conductivity masses, averaged over each edge's carriers at 300 K", "program": "The DFT code and BoltzTraP2 26.3.1", "known_error": "Without spin–orbit coupling, masses in compounds of Tl, Pb, Bi, Po or At can be far off, and in our tests on two lead chalcogenides were about four times the measured ones or more."}, "notes": ["A carrier's mass is the harmonic mean over directions.", "The distance to the next band is the least at one k-point, among the states within 0.1 eV of the edge.", "Spin–orbit coupling on its heavy atoms can change the masses markedly.", "Coordinates of k are in the reciprocal axes of the conventional cell.", "The remaining notes are on the crystal's structure and ground state.", "Nearly all the compounds of Po from which the hull is built are copies of like elements' compounds, so a missing competing phase is likelier than usual.", "Without spin–orbit coupling, the gap in r²SCAN of a compound of Pb, Bi or Po can be far wider than the real one, as it is in PbTe and Bi₂Te₃.", "With spin–orbit coupling a gap in r²SCAN is usually too narrow, so it needn't be nearer the real one than the gap without."], "values": {"electron_mass_mₑ": 2.1, "electron_masses_by_direction_mₑ": {"in the ab plane": 1.6, "along c": 4.2}, "electron_density_of_states_mass_mₑ": 4.3, "effective_density_of_conduction_states_at_300_K_per_cm3": 2.2e+20, "conduction_bottom_at": "zone-boundary point k = (0.5, 0, 0.5)", "distance_to_the_next_conduction_band_eV": 0.2, "hole_mass_mₑ": 2.5, "hole_masses_by_direction_mₑ": {"in the ab plane": 1.9, "along c": 6.7}, "hole_density_of_states_mass_mₑ": 12, "effective_density_of_valence_states_at_300_K_per_cm3": 9.8e+20, "valence_top_at": "near k = (0.16, 0.2, 1.22)", "distance_to_the_next_valence_band_eV": 0.85}, "structure": {"cell": {"a": 4.854, "c": 15.577}, "sites": [["Mg", "3a", 0, 0, 0], ["B", "6c", 0, 0, 0.2538], ["Po", "3b", 0, 0, 0.5], ["O", "18f", 0.0209, 0.2936, 0.7471]], "relaxed_in": "r²SCAN", "starting_structure": "a guess, made by putting other elements into another crystal's structure, with its cell estimated from like compounds, by learned potentials and a fit to DFT's volumes"}, "ground_state": {"method": "r²SCAN", "program": "dft", "energy_above_hull_meV_per_atom": 4, "magnetic_order": "none"}, "run_times": {"this_property": ["r²SCAN single point with band energies, 2 runs (10 atoms, 98 k-points): 2 s (bands at 1 k-point) and 7 s (bands at 114 k-points) on 4 vCPUs (AMD EPYC).", "r²SCAN single point with band energies, 4 runs (10 atoms, 98 k-points): from 4 s (bands at 260 k-points) to 5 s (bands at 320 k-points) on 16 vCPUs (AMD EPYC), summing to 19 s.", "BoltzTraP2, band interpolation and Boltzmann transport (10 atoms, 3 bands, 635 irreducible k-points): 11 s on 4 vCPUs (AMD EPYC).", "Together these used 6.4 vCPU-minutes."]}}